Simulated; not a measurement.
{"formula": "Mg7Si4O14(OH)2", "space_group": "C2", "property": "the elastic constants, and the bulk, shear and Young's moduli, in a hybrid", "method": {"name": "small strains in a hybrid, starting from the crystal as relaxed in B3LYP", "program": "dft", "run_in": "B3LYP", "as_run": ["The DFT code strained the relaxed crystal in B3LYP. Its stresses are corrected for a coarse k-mesh by runs of r²SCAN."], "by_quantity": ["elastic constant C₁₁, elastic constant C₁₂, elastic constant C₁₃, elastic constant C₃₃, elastic constant C₄₄, elastic constant C₆₆: B3LYP; in the model cell's axes, which needn't be the real crystal's"], "in_general": "The crystal is strained slightly along each independent direction, in the hybrid that relaxed it and its own magnetic order. Each cell's atoms are relaxed on a coarse k-mesh, and r²SCAN's change of stress on a fine one corrects for that, except in a magnetic or correlated insulator, or where a strain nearly closes r²SCAN's gap. The moduli are Hill's means at 0 K. The DFT code relaxes the crystal and each strained cell's atoms, and gives the stresses. Our own scripts combine them and fit the constants.", "caveats": ["Real hydrous wadsleyite has its Mg vacancies mostly on one site, at random, with H on the O beside them. This is an ordered model of it."]}, "notes": ["The DFT code strained the relaxed crystal in B3LYP. Its stresses are corrected for a coarse k-mesh by runs of r²SCAN."], "values": {"bulk_modulus_in_GPa": 136, "shear_modulus_in_GPa": 90, "Young's_modulus_in_GPa": 220}, "structure": {"cell": {"a": 10.265, "b": 11.673, "c": 5.697, "beta": 126.32}, "sites": [["Mg", "2a", 0, 0, 0], ["Mg", "2a", 0, 0.2709, 0], ["Mg", "2b", 0, -0.0086, 0.5], ["Mg", "4c", 0.2207, 0.6356, 0.9802], ["Mg", "4c", 0.2254, 0.3796, -0.0549], ["H", "4c", 0.0646, 0.1681, 0.4068], ["Si", "4c", 0.1375, 0.507, 0.3823], ["Si", "4c", 0.1351, 0.7622, 0.3899], ["O", "4c", 0.0112, 0.4028, 0.2509], ["O", "4c", 0.0068, 0.8696, 0.2562], ["O", "4c", 0.0197, 0.1286, 0.7704], ["O", "4c", 0.0365, 0.6343, 0.2898], ["O", "4c", 0.2485, 0.5089, 0.26], ["O", "4c", 0.2505, 0.5094, 0.7422], ["O", "4c", 0.2402, 0.7558, 0.2626], ["O", "4c", 0.2483, 0.7611, 0.7495]], "relaxed_in": "B3LYP", "starting_structure": "a guess, made by putting two H in place of one Mg in eight in wadsleyite from the Crystallography Open Database"}, "notes_on_the_results": {"notes": ["Elastic constants in GPa (atoms relaxed under strains of about 1%, x along a and y in the plane of a and b): C₁₁ = 249, C₁₂ = 60.2, C₁₃ = 80.7, C₂₂ = 288, C₂₃ = 65.7, C₃₃ = 280, C₄₄ = 85.8, C₅₅ = 85.0, C₆₆ = 82.8, C₁₅ = −30.3, C₂₅ = 15.5, C₃₅ = −13.1, C₄₆ = 6.2.", "A polycrystal, by Hill's mean: bulk modulus 136 GPa, shear modulus 89.6 GPa, Young's modulus 220 GPa, Poisson's ratio 0.23.", "Held at B3LYP's lattice and not its own, and with its atoms relaxed, r²SCAN gives a bulk modulus of 133 GPa and a shear modulus of 90.7 GPa."]}, "run_times": {"this_calculation": ["r²SCAN relaxation in a fixed cell for the elastic constants, 9 runs (29 atoms, 72 k-points): from 17 s (4 steps) to 96 s (5 steps) on 16 vCPUs, summing to 6.9 min.", "B3LYP relaxation in a fixed cell for the elastic constants, 8 runs (29 atoms, 12 k-points): from 13 s (3 steps) to 48 s (4 steps) on 16 vCPUs, summing to 3.2 min.", "r²SCAN single point for the elastic constants, 8 runs (29 atoms, 12 k-points): 10 to 13 s each on 4 vCPUs (Intel Xeon), summing to 94 s.", "r²SCAN single point for the elastic constants, 8 runs (29 atoms, 72 k-points): 7 to 16 s each on 16 vCPUs, summing to 77 s.", "Together these used 3.1 vCPU-hours."]}}